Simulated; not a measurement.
{"formula": "AlNbO4", "space_group": "C2/m", "property": "Bader charges", "method": {"name": "r²SCAN, with Bader's analysis of the density", "program": "our DFT code", "known_error": "In our tests on over 100 crystals, our DFT code's and VASP's mean charges of an element differed by 0.01 e in the median, and by about 0.3 e at most, in perchlorates, where our DFT code's match a calculation with all the electrons."}, "notes": ["Sites are numbered by element in the order of the structure's list, and are given only where an element's atoms differ by 0.05 e or more.", "A Bader charge is not an oxidation state: in a salt it's usually smaller, and in an alloy it also counts how the atoms share the space.", "Our own script averages the atoms' charges, and gives any maximum of the density on a bond between two like atoms of a non-metal or metalloid to those atoms.", "The remaining notes are on the crystal's structure and ground state.", "A crystal with this formula and space group has been made, but this one began from another, predicted structure, and needn't have the same arrangement of atoms.", "In a wide-gap oxide of Ti, V, Nb, Ta, Mo or W, the gap in r²SCAN is typically 0 to 15% below the measured edge of absorption, by our tests."], "caution": "The crystal's structure or ground state is in some doubt; see the notes after the results.", "structure": {"cell": {"a": 11.828, "b": 3.769, "c": 6.611, "beta": 105.91}, "sites": [["Al", "4i", 0.0994, 0, 0.1814], ["Nb", "4i", 0.1905, 0, 0.7521], ["O", "4i", 0.0624, 0, 0.8778], ["O", "4i", 0.1291, 0, 0.4748], ["O", "4i", 0.2659, 0, 0.1721], ["O", "4i", 0.3651, 0, 0.8056]], "relaxed_in": "r²SCAN", "starting_structure": "a calculated one from the Materials Project"}, "values": {"mean_charges_e": {"Al": 2.6, "Nb": 2.84, "O": -1.36}, "charges_of_unlike_sites_e": {"O1": -1.43, "O2": -1.21, "O3": -1.35, "O4": -1.44}, "mean_basin_volumes_Å3": {"Al": 3.3, "Nb": 9.7, "O": 14.3}}, "ground_state": {"method": "r²SCAN", "program": "our DFT code", "energy_above_hull_meV_per_atom": 51, "magnetic_order": "none"}, "notes_on_the_results": {"notes": ["The remaining notes are on the crystal's structure and ground state.", "The crystal lies 51 meV per atom above another structure of this formula, one from the Materials Project in space group C2/m too but with its atoms arranged differently."]}, "run_times": {"this_property": ["Our DFT code, r²SCAN single point with Bader charges (12 atoms, 288 k-points): 18 s on 4 vCPUs (AMD EPYC)."]}}